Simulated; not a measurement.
{"formula": "GaAlN2", "space_group": "Pmc2_1", "property": "point defect", "of": {"defect": "N vacancy", "site": ["N", "2b", 0.5, 0.3404, 0.8712]}, "method": {"name": "DD-RSH-CAM supercell at one k-point, with the atoms held where r²SCAN left them after a search in PBEsol, and corrected for its size", "program": "VASP 6.6.1, with our DFT code for the band gap and the permittivities, and pydefect 0.10.1 for the correction", "known_error": "Seven anion vacancies' levels were 0.2 eV from measured ones on average."}, "notes": ["The remaining notes are on the crystal's structure and ground state.", "The gap in r²SCAN is typically 20 to 30% too narrow, by our tests."], "caution": "Some of these results are doubtful; see the notes after them.", "values": {"host_band_gap_eV": 5.02, "stable_charges": [3, 2, 1, 0, -1], "further_charges_may_be_stable": true, "transition_levels": [{"charges": "+3/+2", "above_valence_band_eV": 1.13, "below_conduction_band_eV": 3.89}, {"charges": "+2/+1", "above_valence_band_eV": 1.16, "below_conduction_band_eV": 3.87}, {"charges": "+1/0", "above_valence_band_eV": 4.29, "below_conduction_band_eV": 0.73}, {"charges": "0/-1", "above_valence_band_eV": 4.65, "below_conduction_band_eV": 0.37}]}, "structure": {"cell": {"a": 3.145, "b": 5.438, "c": 5.093}, "sites": [["Ga", "2a", 0, 0.1683, 0], ["Al", "2b", 0.5, 0.3342, 0.4995], ["N", "2a", 0, 0.1734, 0.385], ["N", "2b", 0.5, 0.3404, 0.8712]], "relaxed_in": "r²SCAN", "starting_structure": "an ordered model of a disordered alloy, made by putting other elements into a structure from the Materials Project or the Crystallography Open Database and relaxing it with the learned potential PET-OMat"}, "ground_state": {"method": "r²SCAN", "program": "our DFT code", "energy_above_hull_meV_per_atom": 3, "magnetic_order": "none"}, "notes_on_the_results": {"notes": ["Charges from +3 to −3 were calculated, in a supercell of 64 atoms whose images lie 9.8 Å apart. There, at one mean-value k-point, away from Γ, VASP relaxed 20 defect structures with PBEsol, and then, with r²SCAN, the best at each charge that the defect held. A relaxation stops, often at its first step in the second functional, once it is predicted to gain under 4 meV more in the first or 8 meV in the second, and that gain is counted. One that runs out of steps may have up to 50 meV left. The size correction (after Kumagai and Oba) uses a static permittivity of 8.6 to 9.7 by axis. Of two sites it is on the one that is lowest at a charge of +3, by 0.29 eV in PBEsol. Its other charges were started only there, and on another site its levels may differ.", "VASP then ran DD-RSH-CAM on seven of the defect's structures and on the perfect cell, with the atoms held. Those are the states that were stable in r²SCAN or might become so, and the hybrid hasn't tested any other charge. The valence-band top is the perfect cell's highest level, moved by r²SCAN's step from its k-point to the true top, and the gap of 5.0 eV is DD-RSH-CAM's by our DFT code. DD-RSH-CAM's share of exact exchange falls from 100% at short range to 21% at long range, which is the inverse of the crystal's electronic permittivity, and is half way between at 0.3 Å.", "As the Fermi level rises through the gap, the defect's charge seems to go from +3 to +2, then +1, then 0, then −1. (+3/+2) lies 1.13 eV above the valence-band top and 3.89 eV below the conduction-band bottom. (+2/+1) lies 1.16 eV above the valence-band top and 3.87 eV below the conduction-band bottom. (+1/0) lies 4.29 eV above the valence-band top and 0.73 eV below the conduction-band bottom. (0/−1) lies 4.65 eV above the valence-band top and 0.37 eV below the conduction-band bottom.", "Counting from the valence-band top, the study from r²SCAN's energies, in HSE06's gap of 4.4 eV, has (+3/+2) at 0.65 eV; (+2/+1) at 0.69 eV; (+1/0) at 3.70 eV; (0/−1) at 4.19 eV. That puts (+3/+2) 3.73 eV, (+2/+1) 3.69 eV, (+1/0) 0.67 eV and (0/−1) 0.19 eV below HSE06's conduction-band bottom.", "At a charge of +3, its 2 nearest Al (at first 1.89 Å away) move about 0.5 Å outwards, and its 2 nearest Ga (at first 1.94 Å away) move about 0.4 Å outwards. At a charge of +2, with one unpaired electron and 44% of the atoms' spin on two Ga and two N, its 2 nearest Al (at first 1.89 Å away) move about 0.3 Å outwards, and its 2 nearest Ga (at first 1.94 Å away) move about 0.15 Å outwards. At a charge of +1, its 2 nearest Al (at first 1.89 Å away) move about 0.15 Å outwards, and its 2 nearest Ga (at first 1.94 Å away) move about 0.05 Å inwards. At a charge of 0, with one unpaired electron and 67% of the atoms' spin on two Ga, two Al and three N, its 2 nearest Al (at first 1.89 Å away) move about 0.05 Å outwards, and its 2 nearest Ga (at first 1.94 Å away) move about 0.1 Å inwards. At a charge of −1, its 2 nearest Al (at first 1.89 Å away) move about 0.05 Å inwards, and its 2 nearest Ga (at first 1.94 Å away) move about 0.15 Å inwards.", "The study in r²SCAN has these doubts, which the hybrid hasn't tested. A separate search, for the crystal's doping limits, found this defect lower, with a formation energy at the valence-band top of 7.79 eV at a charge of −1, though perhaps on another site. So a stable charge or a level may be missing or wrong here.", "The charge +2 is stable by only 0.02 eV, which is within this method's error, so it may not be stable at all."]}, "run_times": {"this_property": ["Our DFT code, r²SCAN DFPT permittivity and Born charges with their ground state (8 atoms, 108 k-points, further k-points of its own for the field's response): 13 s on 4 vCPUs (AMD EPYC).", "Our DFT code, RPA@r²SCAN dielectric matrix at one q-point with its ground state (8 atoms, 8 k-points, 782 empty bands, 150 eV screening cutoff): 16 s on 4 vCPUs (AMD EPYC).", "Our DFT code, DD-RSH-CAM single point (8 atoms, 72 k-points): 16 s on 16 vCPUs (AMD EPYC).", "Our DFT code, r²SCAN single point (8 atoms, 108 k-points): 5 s on 4 vCPUs (AMD EPYC).", "Our DFT code, HSE06 single point (8 atoms, 72 k-points): 9 s on 16 vCPUs (AMD EPYC).", "Our DFT code, r²SCAN single point with band energies (8 atoms, 250 k-points, bands at 4 k-points): 7 s on 4 vCPUs (AMD EPYC).", "Our DFT code, r²SCAN DFPT Γ-point phonons, permittivity and Born charges with their ground state (8 atoms, 108 k-points, further k-points of its own for the field's response): 10 s on 16 vCPUs (AMD EPYC).", "pydefect, finite-size charge corrections, 29 runs: 2 to 3 s each on 4 vCPUs, summing to 64 s.", "Its runs, timed or not, include those on the perfect crystal, and the semilocal search for the defect's structures."]}}